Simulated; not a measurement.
{"formula": "ZnSb", "space_group": "Pbca", "property": "an insulator's gap by self-consistent GW, with excitons in the screening", "method": {"name": "QSGW with the vertex, starting from the crystal as relaxed in r²SCAN", "program": "VASP 6.6.1; our DFT code", "as_run": ["QSGW with the vertex, by VASP on top of our DFT code's G₀W₀, on the structure that r²SCAN relaxed in our DFT code, without spin–orbit coupling or phonons. Starting from HSE06, the levels and orbitals are iterated in both G and the screening, first plainly and then with the attraction between electrons and holes in the screening."], "by_quantity": ["band gap, least direct gap: QSGW with the vertex"], "in_general": "Quasiparticle self-consistent GW, with a vertex that adds the attraction between electrons and holes to its screening, and so removes most of plain QSGW's excess. A like method missed measured gaps by 0.3 eV on average over 101 crystals (Großmann and colleagues, 2025). Spin–orbit coupling and phonons, which both narrow gaps, are left out. Our DFT code calculates the first step and VASP the further cycles. Our own scripts extrapolate the first step in plane waves and k-points, add the cycles' change, corrected for their coarse mesh, and interpolate onto denser bands."}, "notes": ["QSGW with the vertex, by VASP on top of our DFT code's G₀W₀, on the structure that r²SCAN relaxed in our DFT code, without spin–orbit coupling or phonons. Starting from HSE06, the levels and orbitals are iterated in both G and the screening, first plainly and then with the attraction between electrons and holes in the screening.", "The attraction between electrons and holes makes the electrons screen more strongly, and that is what narrows the gap.", "Spin–orbit coupling on Sb can narrow the gap by tenths of an eV or more where its p or d states form a band edge, above all a degenerate one."], "values": {"band_gap_by_QSGW_with_the_vertex_in_eV": 0.61, "least_direct_gap_by_QSGW_with_the_vertex_in_eV": 0.93}, "structure": {"cell": {"a": 6.22, "b": 7.729, "c": 8.138}, "sites": [["Zn", "8c", 0.0366, 0.1041, 0.1269], ["Sb", "8c", 0.1416, 0.5832, 0.8914]], "relaxed_in": "r²SCAN", "starting_structure": "a measured one from the Crystallography Open Database"}, "notes_on_the_results": {"notes": ["Band gap by QSGW with the vertex: 0.61 eV, indirect, from a point near k = (0.43, 0, 0) to a point near k = (0.27, 0.24, 0.12). At their nearest, the two edges' k-points lie 0.27 Å⁻¹ apart. The least direct gap is 0.93 eV, at a point near k = (0.47, 0, 0). Here k is in the reciprocal axes of the conventional cell.", "Between the two edge states HSE06 gives a gap of 0.59 eV, one step of GW from it gives 0.65, QSGW gives 0.68 and QSGW with the vertex gives 0.61."], "on_the_method": {"caveats": ["The vertex's step is from 4 k-points, with 68 filled bands and 36 empty ones. The numerical error is about ±0.13 eV, its largest part from the first step's extrapolations."], "uncertainty_of_the_calculation": {"band gap": "0.13 eV"}}}, "run_times": {"this_calculation": ["Our DFT code, G₀W₀@HSE06 quasiparticle energies with their ground state, 3 runs (16 atoms): from 16 min (2 k-points, 1,120 bands, 105 eV screening cutoff) to 23 min (16 k-points, 996 bands, 100 eV screening cutoff) on 16 vCPUs, summing to 56 min.", "Our DFT code, G₀W₀@HSE06 quasiparticle energies with their ground state, 2 runs (16 atoms): 19 min (2 k-points, 3,889 bands, 260 eV screening cutoff) and 50 min (32 k-points, 996 bands, 100 eV screening cutoff) on 60 vCPUs (AMD EPYC).", "Our DFT code, G₀W₀@HSE06 quasiparticle energies with their ground state (16 atoms, 2 k-points, 996 bands, 100 eV screening cutoff): 10 min on 4 vCPUs (AMD EPYC).", "Our DFT code, r²SCAN single point with band energies (16 atoms, 72 k-points, bands at 7 k-points): 17 s on 4 vCPUs (AMD EPYC)."]}}